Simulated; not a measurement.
{"formula": "Fe4Rh", "space_group": "I4/mmm", "property": "magnetocrystalline anisotropy and orbital moments", "method": {"name": "r²SCAN with spin–orbit coupling, in the projected form, by second variation, summed by tetrahedra", "program": "dft", "known_error": "On 20 ferromagnetic metals in our tests, given their measured structures and orders, it had the measured easy direction for 16 and the anisotropy constant within a factor of two for 10, but another order can reverse its sign. r²SCAN has no unique form for spins that can tilt. On 60 random magnets with small cells, in the DFT code but with smearing, older PAW data and coarser k-meshes, the spin–orbit part in its multicollinear form, which we trust less, differed from the projected form's by a median of 21%, and had the other sign for 6. In the projected form, second variation came within 10% of self-consistent runs for 56 of the 58 of those that had both."}, "notes": ["The anisotropy is for 0 K, and includes the dipolar energy. We haven't tested the orbital moments against measurements.", "An element's sites are numbered as they come in the structure.", "The remaining notes are on the crystal's structure and ground state.", "r²SCAN can give a metal moments that are too large, or that the real one lacks, and can choose the wrong order."], "caution": "Some of these results are doubtful; see the notes after them.", "structure": {"cell": {"a": 2.909, "c": 14.676}, "sites": [["Fe", "4e", 0, 0, 0.2022], ["Fe", "4e", 0, 0, 0.3953], ["Rh", "2a", 0, 0, 0]], "relaxed_in": "r²SCAN", "starting_structure": "a calculated one from the Alexandria database"}, "values": {"anisotropy_constant_MJ_per_m3": -0.054, "anisotropy_energy_meV_per_magnetic_atom": -0.0052, "easy_plane_at_right_angles_to": "c", "direction_is_clear_of_the_k_point_error": true, "field_that_turns_it_out_of_the_plane_T": 0.059, "spin_magnetisation_T": 2.31, "orbital_moments_μB": {"spins along c": {"Fe1": 0.051, "Fe2": 0.053, "Rh": 0.058}, "spins along a": {"Fe1": 0.051, "Fe2": 0.055, "Rh": 0.061}}}, "measured": ["Measured on Fe0.8Rh0.2 (alloy): saturation moment per atom 2.42 μB."], "ground_state": {"method": "r²SCAN", "program": "dft", "energy_above_hull_meV_per_atom": 0, "magnetic_order": "ferromagnetic"}, "notes_on_the_results": {"notes": ["Spin–orbit coupling is added to the collinear state by second variation. In r²SCAN the spin moments within atomic spheres are Fe1 2.83, Fe2 3.15, Rh 0.98 μB. The magnetic atoms are taken to be those of Fe1 and Fe2.", "The spins lie in the plane at right angles to c. Along c they cost 0.0052 meV per magnetic atom more, so K = −0.054 MJ/m³, to within about 0.022 from the k-points and how they are summed.", "In meV per magnetic atom, the energy along a less that along c is made of +0.0082 from spin–orbit coupling in second variation with smearing, −0.0036 from removing the smearing and −0.0098 from the dipolar fields between the atoms (without a sample's shape). Half the change in each element's spin–orbit energy is Fe −0.0282, Rh +0.0372. That splits what two elements cause together equally between them, and would add up to the first part if second order were exact.", "Orbital moments are means over a site's atoms, projected on orthogonalised (Löwdin) atomic orbitals, in second variation, and positive where parallel to the atom's spin.", "As a magnet it has no easy axis, and so no magnetic hardness.", "The elements' parts nearly cancel, so second variation may be far off a self-consistent result.", "The dipolar part is summed over the spin density of the run without spin–orbit coupling. It leaves out each atom's field on itself, taking an atom to be all the points that lie nearest to it. With touching spheres as the atoms, it would be −0.0096 meV per magnetic atom, in place of −0.0098.", "In its projected form, r²SCAN sees the spin density only along the direction that is being tested, so a tilt of the spins away from that direction has no exchange field.", "The finest k-mesh has 5,400 points. The directions' energies are summed on it by tetrahedra, which have no smearing but converge more slowly with the k-mesh. The density, the spin and orbital moments and the elements' shares have a Gaussian smearing of 0.1 eV. The PAW data and the cutoff, of 561 eV, are the defaults of the DFT code.", "The remaining notes are on the crystal's structure and ground state.", "The ground state leaves out spin–orbit coupling, which is strong on Rh, and can change or remove the moments, and with them the order and any gap."]}, "run_times": {"this_property": ["r²SCAN single point (5 atoms, 675 k-points, spin-polarised): 15 s on 4 vCPUs (Intel Xeon).", "NumPy and SciPy, dipolar sum over the spin density: 2 s on 4 vCPUs (Intel Xeon).", "r²SCAN single point with force-theorem magnetic anisotropy, continued from the converged state (5 atoms, 675 k-points, 5,400-point k-mesh for the non-self-consistent bands, spin-polarised): 2.0 min on 4 vCPUs (Intel Xeon).", "Together these used 9.1 vCPU-minutes."]}}